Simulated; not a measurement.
{"formula": "NH4BeF3", "space_group": "P2_1/c", "property": "second-order optical susceptibility", "method": {"name": "the symmetry of the structure as r²SCAN+rVV10 relaxed it, within 0.03 Å", "program": "dft", "known_error": "It is exact for that structure, but the relaxation can lose a weak distortion, and can't find one that the starting structure's symmetry forbids."}, "notes": ["The remaining notes are on the crystal's structure and ground state.", "The gap in r²SCAN+rVV10 is typically 20 to 30% too narrow, by our tests."], "structure": {"cell": {"a": 5.699, "b": 4.561, "c": 13.392, "beta": 114.58}, "sites": [["N", "4e", 0.1692, 0.2243, 0.3993], ["H", "4e", 0.0571, 0.0397, 0.3885], ["H", "4e", 0.0606, 0.0874, 0.8867], ["H", "4e", 0.2574, 0.2183, 0.347], ["H", "4e", 0.3141, 0.2279, 0.4782], ["Be", "4e", 0.4162, 0.1569, 0.1787], ["F", "4e", 0.1277, 0.2213, 0.1298], ["F", "4e", 0.4507, 0.738, 0.3934], ["F", "4e", 0.4539, 0.6848, 0.7056]], "relaxed_in": "r²SCAN+rVV10", "starting_structure": "a measured one from the Crystallography Open Database"}, "values": {"powder_d_pm_per_V": 0.0, "largest_d_with_pump_and_harmonic_polarised_alike_pm_per_V": 0.0}, "ground_state": {"method": "r²SCAN+rVV10", "program": "dft", "energy_above_hull_meV_per_atom": 0, "magnetic_order": "none"}, "notes_on_the_results": {"notes": ["It is zero, since the crystal has an inversion centre.", "The remaining notes are on the crystal's structure and ground state.", "Its volume ends 7% smaller than in the measured structure from which it began. The calculation leaves out thermal and zero-point expansion.", "The crystal's relaxation began in space group Pc with 36 atoms in the primitive cell, and ended within 0.03 Å of the higher symmetry of space group P2_1/c."]}}